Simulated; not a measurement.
{"material": "amorphous Hf₀.₇Nb₀.₃O₁.₈₄N₀.₂ on InGaAs₂", "family": "amorphous insulators on silicon, germanium and other cubic channels", "design": {"channel": "InGaAs2", "host": "Hf", "guest": "Nb", "share": 0.3, "nitrogen": 0.1}, "what": "band alignment of amorphous Hf₀.₇Nb₀.₃O₁.₈₄N₀.₂ and InGaAs₂(001), as the mean of 10 stacks", "method": "A stack is periodic, with two abrupt interfaces on InGaAs₂(001), and has no native oxide, interlayer, hydrogen or fixed charge. Both of the channel's faces end in Ga and In. The insulator has just enough extra anions to take the electrons of the faces' cut bonds. The channel is an unstrained, ordered cell of eight atoms, and not a random alloy. The insulator was melted and quenched between the faces by the learned potential PET-MAD, with every mass set to 25 u, under restraints that keep the channel whole, its back bonds free of anions, the anions apart and the film unpolarised. Then r²SCAN relaxed it for up to about eight steps at one k-point, with the channel's inner planes held, and lined up the two sides by the potentials at their atoms. The insulator's edges are medians over 6 cells of the glass alone, which PET-MAD quenched and r²SCAN relaxed. They are from PBE0 with 1/ε∞ of exact exchange, in one snapshot of PET-MAD's zero-point and 300 K vibrations. The channel's edges are HSE06's at r²SCAN's lattice, with the valence edge raised as spin–orbit coupling raises r²SCAN's. The code is our DFT code, but for the channel's lattice and spin–orbit shift and the glass's ε∞, which are VASP's. The optical permittivity is from r²SCAN in VASP.", "check_against_measurements": {"summary": "This method failed its check, against internal photoemission from one group on 12 channels and photoemission from seven groups on silicon. Between channels, a change in the insulator's conduction edge over the channel's valence edge was 0.68 eV off (root mean square), where 0.5 was allowed and predicting no change gives 0.70. A change of insulator was 0.69 eV off for electrons, against 0.64, and 0.87 for holes, against 0.92. Without silica, both were about twice as far off as predicting no change. Against internal photoemission, the conduction edges of insulators other than silica lay 0.5 eV too low on silicon, on average, and 0.5 eV too high on germanium. Barriers for holes were 0.7 eV too high on average, and Al₂O₃'s and HfO₂'s on silicon 0.9 to 2.3 eV too high. Nine of the alloy channels weren't compared, SiGe among them. The channel's gap, which the barrier for electrons subtracts, is unchecked, as are the density, the permittivity and the bonds.", "properties": {}}, "caveats": ["The potential feels no long-range field, and it sets where the ions near the interface end up, and so the interface's dipole. Melting eight pairs again in r²SCAN moved their mean barriers by up to 0.7 eV, and the standard errors leave that out.", "A stack has a gap if r²SCAN gives it over 0.3 eV at its one k-point. The others are averaged in, and the mean is unsound if they are the majority.", "By our own rule, a cell is partly crystallised if its cations' strongest Bragg peak is over half a perfect crystal's. Glassy ones have 0.15 to 0.4 of it, and some lie between.", "The hybrid's gaps of these glasses can miss those of real films by about 2 eV either way. Silica's is 9.9 eV against a measured 8.9 (Afanas'ev and Stesmans, 2000)."], "against_photoemission": "This very pair wasn't compared. In the check's HfO₂ on InGaAs₂, the insulator's conduction edge over the channel's valence edge is within 0.1 eV of one group's measured value, and the barrier for holes is 0.55 eV above what follows from that group's gap of the insulator. Nitrogen moves the valence edge, and this design may miss by another amount.", "percent_of_stacks_with_a_gap": 100.0, "channel_gap_ev": 0.52, "values": {"electron_barrier_ev": 1.902, "hole_barrier_ev": 2.322, "insulator_gap_ev": 4.744, "density_g_cm3": 7.185, "optical_permittivity": 4.463}, "standard_errors_of_sampling": {"electron_barrier_ev": 0.125, "hole_barrier_ev": 0.084, "insulator_gap_ev": 0.122, "density_g_cm3": 0.106, "optical_permittivity": 0.076}, "standard_deviation_between_stacks_ev": 0.234, "with_the_glass_edges_from": {"r2scan": {"electron_barrier_ev": 1.347, "hole_barrier_ev": 1.566}, "hse06": {"electron_barrier_ev": 1.715, "hole_barrier_ev": 2.172}, "dielectric_dependent_pbe0_at_rest": {"electron_barrier_ev": 1.999, "hole_barrier_ev": 2.393}}, "partly_crystallised_but_counted_with_the_rest": {"stacks": "0 of 10", "cells_of_the_glass": "0 of 6"}, "definitions": "The barrier for holes is the channel's valence edge less the insulator's, and that for electrons is the insulator's conduction edge less the channel's. By our own rule, the glass's valence edge passes over one filled level for every 20 anions, which in oxides usually puts it 0.2 to 0.7 eV under the highest, and with nitrogen can put it further. Its conduction edge passes over up to as many empty levels that are spread over fewer than ten atoms.", "run_times": ["r²SCAN and HSE06 on the channel's crystal in our DFT code (8 atoms): 279 s on 16 vCPUs (AMD EPYC).", "melt, quench and vibrations of the glass with PET-MAD, 6 runs (101 atoms): 1,010 to 2,439 s each on 4 vCPUs (AMD EPYC, Intel Xeon).", "r²SCAN relaxation of the glass in our DFT code, 6 runs (101 atoms): 142 to 716 s each on 16 vCPUs (AMD EPYC, Intel Xeon).", "levels of the glass in our DFT code, once with HSE06 and twice with dielectric-dependent PBE0, 6 runs (101 atoms): 367 to 940 s each on 16 vCPUs (AMD EPYC, Intel Xeon).", "melt and quench of the insulator on the channel with PET-MAD, 10 runs (240 atoms): 1,214 to 1,780 s each on 16 vCPUs (AMD EPYC).", "r²SCAN relaxation of the stack in our DFT code, 10 runs (240 atoms): 435 to 1,199 s each on 16 vCPUs (Intel Xeon)."]}